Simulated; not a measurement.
{"material": "amorphous La₀.₈Ta₀.₂O₁.₇ on GaN", "family": "amorphous insulators on GaN and silicon carbide", "design": {"channel": "GaN", "host": "La", "guest": "Ta", "share": 0.2, "nitrogen": 0}, "what": "one periodic stack of amorphous La₀.₈Ta₀.₂O₁.₇ and GaN(0001), with two interfaces", "formula": "Ga120La29Ta7H18N120O70", "method": "Quenched from the melt with the learned potential PET-MAD, and partly relaxed in r²SCAN with the channel's inner planes held. The barriers use this stack's line-up, HSE06 edges for the channel, and dielectric-dependent PBE0 edges for the vibrating glass. The channel is two mirrored halves, whose backs are capped with hydrogen and face each other across a gap.", "check_against_measurements": {"summary": "Barriers for holes were compared with 18 photoemission values from three groups, mostly of simple oxides on GaN. A change of insulator within one group's values was 0.63 eV off, against 1.03 eV for predicting no change, but among the metal oxides alone it was hardly better than predicting no change. Barriers for electrons failed the same check (1.6 eV off, no better than no change), and oxynitrides, the interface's own dipole and the other properties are unchecked.", "properties": {"barrier for holes": {"bar": "missed, with an error in a change of 0.63 eV, where 0.5 was allowed and predicting no change gives 1.03", "least_change_taken_as_resolved": "0.65 eV"}}, "failed": {"barrier for electrons": "an error in a change of 1.63 eV, against a bar of 0.50 and 1.60 for predicting no change"}}, "known_limit": "Against 12 measured cases on GaN and SiC, ten of this method's conduction edges were within about 0.8 eV, as often high as low. MgO's was about 3 eV too low, and that of an oxide of Al and Ti 1.5 eV too high. So a change in the barrier for electrons between insulators was no better than predicting none.", "caveats": ["By our own rule, a cell is partly crystallised if its cations' strongest Bragg peak is over half a perfect crystal's. Glassy ones have 0.15 to 0.4 of it, and some lie between.", "The hybrid's gaps of these glasses can miss those of real films by about 2 eV either way. Silica's is 9.9 eV against a measured 8.9 (Afanas'ev and Stesmans, 2000), and MgO's barriers on GaN are 2.3 eV for holes and 0.1 for electrons, against a measured 1.2 and 2.8 (Supardan and colleagues, 2019)."], "against_photoemission": "This very pair wasn't compared. In the check's La₂O₃ on GaN, the barrier for holes is 0.97 eV below one group's measured value. This design may miss by another amount.", "quench_ps": 13.8, "partly_crystallised": false, "strongest_bragg_peak_of_the_cations": 0.44, "barriers_ev": {"electrons": 1.402, "holes": 0.926}, "r2scan_gap_at_one_k_point_ev": 2.372, "largest_force_left_ev_angstrom": 0.069, "structure_from_learned_potential": {"lattice_angstrom": [[9.567, 5.524, 0.0], [-9.567, 5.524, 0.0], [0.0, 0.0, 46.935]], "sites_fractional": [["Ga", 0.9994, 0.4959, 0.5973], ["Ga", 0.1599, 0.8268, 0.5993], ["Ga", 0.9935, 0.9985, 0.5982], ["Ga", 0.168, 0.3355, 0.599], ["Ga", 0.3256, 0.6678, 0.5961], ["Ga", 0.3332, 0.1708, 0.5995], ["Ga", 0.4981, 0.4959, 0.5955], ["Ga", 0.6611, 0.8277, 0.5984], ["Ga", 0.4965, 0.9988, 0.5992], ["Ga", 0.6616, 0.3302, 0.5975], ["Ga", 0.8307, 0.6629, 0.5883], ["Ga", 0.8314, 0.1659, 0.5992], ["N", 0.1588, 0.665, 0.5828], ["N", 0.3268, 0.9978, 0.5862], ["N", 0.164, 0.1648, 0.5852], ["N", 0.3331, 0.5023, 0.584], ["N", 0.4966, 0.8326, 0.5843], ["N", 0.4974, 0.33, 0.5829], ["N", 0.6643, 0.6643, 0.5828], ["N", 0.8267, 0.9967, 0.5845], ["N", 0.6642, 0.165, 0.5847], ["N", 0.8313, 0.4956, 0.5835], ["N", 0.9976, 0.8329, 0.584], ["N", 0.9989, 0.3301, 0.5842], ["Ga", 0.1656, 0.6668, 0.5419], ["Ga", 0.3329, 0.0002, 0.5436], ["Ga", 0.1671, 0.167, 0.5432], ["Ga", 0.3324, 0.4999, 0.5424], ["Ga", 0.4997, 0.8338, 0.5427], ["Ga", 0.4994, 0.332, 0.5419], ["Ga", 0.6643, 0.6669, 0.541], ["Ga", 0.8324, 0.0, 0.543], ["Ga", 0.6665, 0.1657, 0.543], ["Ga", 0.8332, 0.4969, 0.5413], ["Ga", 0.0027, 0.8361, 0.5416], ["Ga", 1.0, 0.3321, 0.5428], ["N", 0.0, 0.5, 0.5288], ["N", 0.1667, 0.8333, 0.5288], ["N", 0.0, 0.0, 0.5288], ["N", 0.1667, 0.3333, 0.5288], ["N", 0.3333, 0.6667, 0.5288], ["N", 0.3333, 0.1667, 0.5288], ["N", 0.5, 0.5, 0.5288], ["N", 0.6667, 0.8333, 0.5288], ["N", 0.5, 0.0, 0.5288], ["N", 0.6667, 0.3333, 0.5288], ["N", 0.8333, 0.6667, 0.5288], ["N", 0.8333, 0.1667, 0.5288], ["Ga", 0.0, 0.5, 0.4871], ["Ga", 0.1667, 0.8333, 0.4871], ["Ga", 0.0, 0.0, 0.4871], ["Ga", 0.1667, 0.3333, 0.4871], ["Ga", 0.3333, 0.6667, 0.4871], ["Ga", 0.3333, 0.1667, 0.4871], ["Ga", 0.5, 0.5, 0.4871], ["Ga", 0.6667, 0.8333, 0.4871], ["Ga", 0.5, 0.0, 0.4871], ["Ga", 0.6667, 0.3333, 0.4871], ["Ga", 0.8333, 0.6667, 0.4871], ["Ga", 0.8333, 0.1667, 0.4871], ["N", 0.1667, 0.6667, 0.4735], ["N", 0.3333, 1.0, 0.4735], ["N", 0.1667, 0.1667, 0.4735], ["N", 0.3333, 0.5, 0.4735], ["N", 0.5, 0.8333, 0.4735], ["N", 0.5, 0.3333, 0.4735], ["N", 0.6667, 0.6667, 0.4735], ["N", 0.8333, 1.0, 0.4735], ["N", 0.6667, 0.1667, 0.4735], ["N", 0.8333, 0.5, 0.4735], ["N", 0.0, 0.8333, 0.4735], ["N", 1.0, 0.3333, 0.4735], ["Ga", 0.1667, 0.6667, 0.4318], ["Ga", 0.3333, 1.0, 0.4318], ["Ga", 0.1667, 0.1667, 0.4318], ["Ga", 0.3333, 0.5, 0.4318], ["Ga", 0.5, 0.8333, 0.4318], ["Ga", 0.5, 0.3333, 0.4318], ["Ga", 0.6667, 0.6667, 0.4318], ["Ga", 0.8333, 1.0, 0.4318], ["Ga", 0.6667, 0.1667, 0.4318], ["Ga", 0.8333, 0.5, 0.4318], ["Ga", 0.0, 0.8333, 0.4318], ["Ga", 1.0, 0.3333, 0.4318], ["N", 0.0, 0.5, 0.4181], ["N", 0.1667, 0.8333, 0.4181], ["N", 0.0, 0.0, 0.4181], ["N", 0.1667, 0.3333, 0.4181], ["N", 0.3333, 0.6667, 0.4181], ["N", 0.3333, 0.1667, 0.4181], ["N", 0.5, 0.5, 0.4181], ["N", 0.6667, 0.8333, 0.4181], ["N", 0.5, 0.0, 0.4181], ["N", 0.6667, 0.3333, 0.4181], ["N", 0.8333, 0.6667, 0.4181], ["N", 0.8333, 0.1667, 0.4181], ["Ga", 0.0, 0.5, 0.3765], ["Ga", 0.1667, 0.8333, 0.3765], ["Ga", 0.0, 0.0, 0.3765], ["Ga", 0.1667, 0.3333, 0.3765], ["Ga", 0.3333, 0.6667, 0.3765], ["Ga", 0.3333, 0.1667, 0.3765], ["Ga", 0.5, 0.5, 0.3765], ["Ga", 0.6667, 0.8333, 0.3765], ["Ga", 0.5, 0.0, 0.3765], ["Ga", 0.6667, 0.3333, 0.3765], ["Ga", 0.8333, 0.6667, 0.3765], ["Ga", 0.8333, 0.1667, 0.3765], ["N", 0.1667, 0.6667, 0.3628], ["N", 0.3333, 1.0, 0.3628], ["N", 0.1667, 0.1667, 0.3628], ["N", 0.3333, 0.5, 0.3628], ["N", 0.5, 0.8333, 0.3628], ["N", 0.5, 0.3333, 0.3628], ["N", 0.6667, 0.6667, 0.3628], ["N", 0.8333, 1.0, 0.3628], ["N", 0.6667, 0.1667, 0.3628], ["N", 0.8333, 0.5, 0.3628], ["N", 0.0, 0.8333, 0.3628], ["N", 1.0, 0.3333, 0.3628], ["H", 0.3333, 1.0, 0.3411], ["H", 0.1667, 0.1667, 0.3411], ["H", 0.3333, 0.5, 0.3411], ["H", 0.5, 0.8333, 0.3411], ["H", 0.6667, 0.6667, 0.3411], ["H", 0.6667, 0.1667, 0.3411], ["H", 0.8333, 0.5, 0.3411], ["H", 0.0, 0.8333, 0.3411], ["H", 1.0, 0.3333, 0.3411], ["Ga", 0.0066, 0.4999, 0.001], ["Ga", 0.1681, 0.8349, 0.0002], ["Ga", 0.9907, 0.9905, 0.0001], ["Ga", 0.1664, 0.3284, 0.0004], ["Ga", 0.3375, 0.6613, 0.0008], ["Ga", 0.3344, 0.1685, 0.9995], ["Ga", 0.511, 0.5044, 0.9989], ["Ga", 0.6658, 0.8359, 0.0011], ["Ga", 0.4992, 0.9972, 0.999], ["Ga", 0.6726, 0.3353, 0.001], ["Ga", 0.8414, 0.6663, 0.002], ["Ga", 0.8312, 0.1611, 0.9991], ["N", 0.1709, 0.6669, 0.0133], ["N", 0.3366, 0.0023, 0.0131], ["N", 0.163, 0.1595, 0.013], ["N", 0.3378, 0.4942, 0.0136], ["N", 0.4984, 0.8327, 0.0141], ["N", 0.505, 0.3348, 0.0127], ["N", 0.6743, 0.6714, 0.0134], ["N", 0.8315, 0.9996, 0.0146], ["N", 0.6662, 0.1652, 0.0126], ["N", 0.8381, 0.4979, 0.0144], ["N", 0.003, 0.8323, 0.0149], ["N", 0.9984, 0.3294, 0.013], ["Ga", 0.1675, 0.6672, 0.0553], ["Ga", 0.3341, 0.0005, 0.055], ["Ga", 0.1661, 0.1653, 0.055], ["Ga", 0.3341, 0.499, 0.0553], ["Ga", 0.4997, 0.8336, 0.0556], ["Ga", 0.5003, 0.3336, 0.055], ["Ga", 0.6674, 0.6673, 0.0554], ["Ga", 0.8335, 0.0002, 0.0557], ["Ga", 0.6666, 0.166, 0.055], ["Ga", 0.834, 0.4996, 0.056], ["Ga", 0.0008, 0.8338, 0.0559], ["Ga", 0.9995, 0.3324, 0.0552], ["N", 0.0, 0.5, 0.069], ["N", 0.1667, 0.8333, 0.069], ["N", 0.0, 0.0, 0.069], ["N", 0.1667, 0.3333, 0.069], ["N", 0.3333, 0.6667, 0.069], ["N", 0.3333, 0.1667, 0.069], ["N", 0.5, 0.5, 0.069], ["N", 0.6667, 0.8333, 0.069], ["N", 0.5, 0.0, 0.069], ["N", 0.6667, 0.3333, 0.069], ["N", 0.8333, 0.6667, 0.069], ["N", 0.8333, 0.1667, 0.069], ["Ga", 0.0, 0.5, 0.1107], ["Ga", 0.1667, 0.8333, 0.1107], ["Ga", 0.0, 0.0, 0.1107], ["Ga", 0.1667, 0.3333, 0.1107], ["Ga", 0.3333, 0.6667, 0.1107], ["Ga", 0.3333, 0.1667, 0.1107], ["Ga", 0.5, 0.5, 0.1107], ["Ga", 0.6667, 0.8333, 0.1107], ["Ga", 0.5, 0.0, 0.1107], ["Ga", 0.6667, 0.3333, 0.1107], ["Ga", 0.8333, 0.6667, 0.1107], ["Ga", 0.8333, 0.1667, 0.1107], ["N", 0.1667, 0.6667, 0.1243], ["N", 0.3333, 1.0, 0.1243], ["N", 0.1667, 0.1667, 0.1243], ["N", 0.3333, 0.5, 0.1243], ["N", 0.5, 0.8333, 0.1243], ["N", 0.5, 0.3333, 0.1243], ["N", 0.6667, 0.6667, 0.1243], ["N", 0.8333, 1.0, 0.1243], ["N", 0.6667, 0.1667, 0.1243], ["N", 0.8333, 0.5, 0.1243], ["N", 0.0, 0.8333, 0.1243], ["N", 1.0, 0.3333, 0.1243], ["Ga", 0.1667, 0.6667, 0.166], ["Ga", 0.3333, 1.0, 0.166], ["Ga", 0.1667, 0.1667, 0.166], ["Ga", 0.3333, 0.5, 0.166], ["Ga", 0.5, 0.8333, 0.166], ["Ga", 0.5, 0.3333, 0.166], ["Ga", 0.6667, 0.6667, 0.166], ["Ga", 0.8333, 1.0, 0.166], ["Ga", 0.6667, 0.1667, 0.166], ["Ga", 0.8333, 0.5, 0.166], ["Ga", 0.0, 0.8333, 0.166], ["Ga", 1.0, 0.3333, 0.166], ["N", 0.0, 0.5, 0.1796], ["N", 0.1667, 0.8333, 0.1796], ["N", 0.0, 0.0, 0.1796], ["N", 0.1667, 0.3333, 0.1796], ["N", 0.3333, 0.6667, 0.1796], ["N", 0.3333, 0.1667, 0.1796], ["N", 0.5, 0.5, 0.1796], ["N", 0.6667, 0.8333, 0.1796], ["N", 0.5, 0.0, 0.1796], ["N", 0.6667, 0.3333, 0.1796], ["N", 0.8333, 0.6667, 0.1796], ["N", 0.8333, 0.1667, 0.1796], ["Ga", 0.0, 0.5, 0.2213], ["Ga", 0.1667, 0.8333, 0.2213], ["Ga", 0.0, 0.0, 0.2213], ["Ga", 0.1667, 0.3333, 0.2213], ["Ga", 0.3333, 0.6667, 0.2213], ["Ga", 0.3333, 0.1667, 0.2213], ["Ga", 0.5, 0.5, 0.2213], ["Ga", 0.6667, 0.8333, 0.2213], ["Ga", 0.5, 0.0, 0.2213], ["Ga", 0.6667, 0.3333, 0.2213], ["Ga", 0.8333, 0.6667, 0.2213], ["Ga", 0.8333, 0.1667, 0.2213], ["N", 0.1667, 0.6667, 0.235], ["N", 0.3333, 1.0, 0.235], ["N", 0.1667, 0.1667, 0.235], ["N", 0.3333, 0.5, 0.235], ["N", 0.5, 0.8333, 0.235], ["N", 0.5, 0.3333, 0.235], ["N", 0.6667, 0.6667, 0.235], ["N", 0.8333, 1.0, 0.235], ["N", 0.6667, 0.1667, 0.235], ["N", 0.8333, 0.5, 0.235], ["N", 0.0, 0.8333, 0.235], ["N", 1.0, 0.3333, 0.235], ["H", 0.3333, 1.0, 0.2567], ["H", 0.1667, 0.1667, 0.2567], ["H", 0.3333, 0.5, 0.2567], ["H", 0.5, 0.8333, 0.2567], ["H", 0.6667, 0.6667, 0.2567], ["H", 0.6667, 0.1667, 0.2567], ["H", 0.8333, 0.5, 0.2567], ["H", 0.0, 0.8333, 0.2567], ["H", 1.0, 0.3333, 0.2567], ["O", 0.9929, 0.4928, 0.6364], ["O", 0.4038, 0.5898, 0.7475], ["O", 0.9723, 0.2693, 0.8578], ["La", 0.2777, 0.1997, 0.7982], ["O", 0.665, 0.35, 0.6363], ["O", 0.8095, 0.0608, 0.7815], ["La", 0.8475, 0.8614, 0.7974], ["O", 0.2916, 0.9953, 0.723], ["O", 0.2052, 0.5325, 0.9096], ["La", 0.2784, 0.7634, 0.9336], ["Ta", 0.1104, 0.658, 0.7888], ["La", 0.6188, 0.6131, 0.7245], ["O", 0.2838, 0.6612, 0.6344], ["O", 0.0098, 0.5023, 0.9597], ["La", 0.3645, 0.7874, 0.7299], ["O", 0.6431, 0.4329, 0.7503], ["O", 0.9737, 0.6135, 0.6833], ["O", 0.4855, 0.1781, 0.7886], ["O", 0.3639, 0.1993, 0.6388], ["La", 0.9728, 0.2584, 0.806], ["O", 0.1016, 0.9922, 0.688], ["O", 0.4022, 0.3961, 0.6891], ["O", 0.9453, 0.9442, 0.9622], ["O", 0.5578, 0.9961, 0.746], ["O", 0.7959, 0.8376, 0.6997], ["Ta", 0.6566, 0.9834, 0.9335], ["La", 0.0361, 0.1741, 0.6655], ["O", 0.55, 0.5313, 0.9601], ["La", 0.3529, 0.472, 0.9348], ["O", 0.1288, 0.8006, 0.6388], ["O", 0.1644, 0.5055, 0.6859], ["O", 0.2962, 0.2216, 0.7442], ["O", 0.8348, 0.1685, 0.6385], ["O", 0.6377, 0.7896, 0.6366], ["O", 0.0994, 0.5204, 0.813], ["O", 0.6004, 0.811, 0.8165], ["La", 0.49, 0.4228, 0.8629], ["Ta", 0.8612, 0.4997, 0.9396], ["La", 0.6958, 0.4313, 0.7972], ["La", 0.349, 0.0128, 0.863], ["O", 0.6881, 0.1444, 0.9114], ["O", 0.3155, 0.986, 0.909], ["O", 0.0365, 0.9537, 0.7579], ["O", 0.3406, 0.1848, 0.96], ["O", 0.7067, 0.7739, 0.7593], ["O", 0.4985, 0.8512, 0.91], ["O", 0.8347, 0.7959, 0.8486], ["Ta", 0.1481, 0.0507, 0.7277], ["O", 0.4882, 0.4355, 0.8125], ["O", 0.6832, 0.5207, 0.6799], ["La", 0.1349, 0.0155, 0.9353], ["O", 0.5076, 0.4857, 0.6343], ["O", 0.8099, 0.1354, 0.9596], ["O", 0.7482, 0.5093, 0.8528], ["La", 0.1382, 0.517, 0.8647], ["O", 0.1562, 0.3219, 0.9614], ["La", 0.3126, 0.002, 0.667], ["La", 0.5845, 0.0216, 0.7992], ["O", 0.5565, 0.0224, 0.8502], ["O", 0.5132, 0.7612, 0.6981], ["O", 0.536, 0.2212, 0.6857], ["Ta", 0.8965, 0.6899, 0.8707], ["O", 0.2802, 0.7903, 0.6846], ["Ta", 0.1323, 0.6358, 0.6638], ["O", 0.1376, 0.2057, 0.9054], ["La", 0.5844, 0.7976, 0.8677], ["O", 0.0574, 0.6891, 0.8596], ["O", 0.3458, 0.6452, 0.9622], ["O", 0.0293, 0.0826, 0.8163], ["O", 0.492, 0.9945, 0.6383], ["O", 0.8265, 0.6029, 0.9083], ["La", 0.0272, 0.0717, 0.8661], ["O", 0.1853, 0.3447, 0.6376], ["O", 0.7071, 0.3564, 0.9589], ["O", 0.2022, 0.3573, 0.7842], ["La", 0.7384, 0.2617, 0.8662], ["O", 0.9421, 0.6611, 0.7917], ["La", 0.4151, 0.5962, 0.7999], ["La", 0.8131, 0.3486, 0.6706], ["O", 0.0032, 0.8685, 0.8926], ["O", 0.5623, 0.606, 0.8957], ["La", 0.2045, 0.3974, 0.7352], ["O", 0.1368, 0.5967, 0.7536], ["La", 0.5078, 0.1933, 0.738], ["Ta", 0.5216, 0.3649, 0.6634], ["O", 0.5224, 0.2423, 0.881], ["O", 0.2865, 0.8149, 0.795], ["La", 0.8941, 0.7755, 0.6667], ["O", 0.3688, 0.5763, 0.8495], ["O", 0.649, 0.8488, 0.9617], ["O", 0.8045, 0.1515, 0.6951], ["O", 0.8999, 0.4188, 0.9067], ["La", 0.3986, 0.5813, 0.6619], ["La", 0.5073, 0.1843, 0.9312], ["La", 0.7846, 0.9962, 0.7334], ["O", 0.9728, 0.9795, 0.6369], ["La", 0.9905, 0.2772, 0.9281], ["O", 0.7598, 0.2674, 0.8139], ["La", 0.7444, 0.737, 0.9357], ["La", 0.6435, 0.9573, 0.6651], ["O", 0.8631, 0.647, 0.9625], ["O", 0.7736, 0.9486, 0.9075], ["O", 0.2756, 0.1657, 0.8482], ["O", 0.1705, 0.8478, 0.9613], ["O", 0.0537, 0.1616, 0.7196], ["O", 0.5047, 0.996, 0.9584]]}, "structure_after_r2scan": {"lattice_angstrom": [[9.567, 5.524, 0.0], [-9.567, 5.524, 0.0], [0.0, 0.0, 46.935]], "sites_fractional": [["Ga", 0.0005, 0.4974, 0.5974], ["Ga", 0.1612, 0.8283, 0.5998], ["Ga", 0.9948, 0.0004, 0.5984], ["Ga", 0.1685, 0.3364, 0.5994], ["Ga", 0.326, 0.6688, 0.5962], ["Ga", 0.3346, 0.1726, 0.6], ["Ga", 0.4982, 0.4971, 0.5955], ["Ga", 0.6618, 0.8286, 0.5982], ["Ga", 0.4984, 0.9998, 0.5998], ["Ga", 0.6623, 0.3321, 0.5977], ["Ga", 0.8313, 0.6638, 0.5888], ["Ga", 0.833, 0.1677, 0.5993], ["N", 0.1597, 0.6668, 0.5829], ["N", 0.3286, 0.9993, 0.5865], ["N", 0.1656, 0.1663, 0.5852], ["N", 0.3333, 0.5033, 0.5839], ["N", 0.4972, 0.8335, 0.5842], ["N", 0.498, 0.3314, 0.5829], ["N", 0.6648, 0.665, 0.5827], ["N", 0.8276, 0.9979, 0.5844], ["N", 0.6651, 0.1667, 0.5849], ["N", 0.8323, 0.4967, 0.5835], ["N", 0.9986, 0.834, 0.5843], ["N", 0.0002, 0.3319, 0.5842], ["Ga", 0.1657, 0.667, 0.5421], ["Ga", 0.3332, 0.0004, 0.544], ["Ga", 0.1674, 0.1674, 0.5435], ["Ga", 0.3322, 0.5, 0.5425], ["Ga", 0.4997, 0.8341, 0.5429], ["Ga", 0.4993, 0.332, 0.5421], ["Ga", 0.6645, 0.667, 0.5411], ["Ga", 0.8325, 0.0003, 0.5431], ["Ga", 0.6665, 0.1658, 0.5433], ["Ga", 0.8333, 0.497, 0.5415], ["Ga", 0.0029, 0.8362, 0.542], ["Ga", 0.0002, 0.3324, 0.5429], ["N", 0.0, 0.5, 0.5288], ["N", 0.1667, 0.8333, 0.5288], ["N", 0.0, 0.0, 0.5288], ["N", 0.1667, 0.3333, 0.5288], ["N", 0.3333, 0.6667, 0.5288], ["N", 0.3333, 0.1667, 0.5288], ["N", 0.5, 0.5, 0.5288], ["N", 0.6667, 0.8333, 0.5288], ["N", 0.5, 0.0, 0.5288], ["N", 0.6667, 0.3333, 0.5288], ["N", 0.8333, 0.6667, 0.5288], ["N", 0.8333, 0.1667, 0.5288], ["Ga", 0.0, 0.5, 0.4871], ["Ga", 0.1667, 0.8333, 0.4871], ["Ga", 0.0, 0.0, 0.4871], ["Ga", 0.1667, 0.3333, 0.4871], ["Ga", 0.3333, 0.6667, 0.4871], ["Ga", 0.3333, 0.1667, 0.4871], ["Ga", 0.5, 0.5, 0.4871], ["Ga", 0.6667, 0.8333, 0.4871], ["Ga", 0.5, 0.0, 0.4871], ["Ga", 0.6667, 0.3333, 0.4871], ["Ga", 0.8333, 0.6667, 0.4871], ["Ga", 0.8333, 0.1667, 0.4871], ["N", 0.1667, 0.6667, 0.4735], ["N", 0.3333, 1.0, 0.4735], ["N", 0.1667, 0.1667, 0.4735], ["N", 0.3333, 0.5, 0.4735], ["N", 0.5, 0.8333, 0.4735], ["N", 0.5, 0.3333, 0.4735], ["N", 0.6667, 0.6667, 0.4735], ["N", 0.8333, 1.0, 0.4735], ["N", 0.6667, 0.1667, 0.4735], ["N", 0.8333, 0.5, 0.4735], ["N", 0.0, 0.8333, 0.4735], ["N", 1.0, 0.3333, 0.4735], ["Ga", 0.1667, 0.6667, 0.4318], ["Ga", 0.3333, 1.0, 0.4318], ["Ga", 0.1667, 0.1667, 0.4318], ["Ga", 0.3333, 0.5, 0.4318], ["Ga", 0.5, 0.8333, 0.4318], ["Ga", 0.5, 0.3333, 0.4318], ["Ga", 0.6667, 0.6667, 0.4318], ["Ga", 0.8333, 1.0, 0.4318], ["Ga", 0.6667, 0.1667, 0.4318], ["Ga", 0.8333, 0.5, 0.4318], ["Ga", 0.0, 0.8333, 0.4318], ["Ga", 1.0, 0.3333, 0.4318], ["N", 0.0, 0.5, 0.4181], ["N", 0.1667, 0.8333, 0.4181], ["N", 0.0, 0.0, 0.4181], ["N", 0.1667, 0.3333, 0.4181], ["N", 0.3333, 0.6667, 0.4181], ["N", 0.3333, 0.1667, 0.4181], ["N", 0.5, 0.5, 0.4181], ["N", 0.6667, 0.8333, 0.4181], ["N", 0.5, 0.0, 0.4181], ["N", 0.6667, 0.3333, 0.4181], ["N", 0.8333, 0.6667, 0.4181], ["N", 0.8333, 0.1667, 0.4181], ["Ga", 0.0, 0.5, 0.3765], ["Ga", 0.1667, 0.8333, 0.3765], ["Ga", 0.0, 0.0, 0.3765], ["Ga", 0.1667, 0.3333, 0.3765], ["Ga", 0.3333, 0.6667, 0.3765], ["Ga", 0.3333, 0.1667, 0.3765], ["Ga", 0.5, 0.5, 0.3765], ["Ga", 0.6667, 0.8333, 0.3765], ["Ga", 0.5, 0.0, 0.3765], ["Ga", 0.6667, 0.3333, 0.3765], ["Ga", 0.8333, 0.6667, 0.3765], ["Ga", 0.8333, 0.1667, 0.3765], ["N", 0.1667, 0.6667, 0.3628], ["N", 0.3333, 1.0, 0.3628], ["N", 0.1667, 0.1667, 0.3628], ["N", 0.3333, 0.5, 0.3628], ["N", 0.5, 0.8333, 0.3628], ["N", 0.5, 0.3333, 0.3628], ["N", 0.6667, 0.6667, 0.3628], ["N", 0.8333, 1.0, 0.3628], ["N", 0.6667, 0.1667, 0.3628], ["N", 0.8333, 0.5, 0.3628], ["N", 0.0, 0.8333, 0.3628], ["N", 1.0, 0.3333, 0.3628], ["H", 0.3333, 1.0, 0.3411], ["H", 0.1667, 0.1667, 0.3411], ["H", 0.3333, 0.5, 0.3411], ["H", 0.5, 0.8333, 0.3411], ["H", 0.6667, 0.6667, 0.3411], ["H", 0.6667, 0.1667, 0.3411], ["H", 0.8333, 0.5, 0.3411], ["H", 0.0, 0.8333, 0.3411], ["H", 1.0, 0.3333, 0.3411], ["Ga", 0.0068, 0.5018, 0.0009], ["Ga", 0.1687, 0.8367, 0.0002], ["Ga", 0.9919, 0.9929, 0.0005], ["Ga", 0.168, 0.331, 0.0001], ["Ga", 0.3381, 0.6641, 0.0007], ["Ga", 0.3356, 0.1704, 0.9998], ["Ga", 0.5119, 0.5062, 0.9986], ["Ga", 0.667, 0.8377, 0.0004], ["Ga", 0.5003, 0.9995, 0.9989], ["Ga", 0.6732, 0.3369, 0.0009], ["Ga", 0.8418, 0.6684, 0.0015], ["Ga", 0.8324, 0.1633, 0.9992], ["N", 0.1712, 0.6686, 0.0135], ["N", 0.3377, 0.0039, 0.0134], ["N", 0.1642, 0.162, 0.0133], ["N", 0.3391, 0.4969, 0.0136], ["N", 0.5003, 0.8351, 0.014], ["N", 0.5063, 0.337, 0.013], ["N", 0.6751, 0.6735, 0.0133], ["N", 0.8319, 0.0012, 0.0147], ["N", 0.6673, 0.1673, 0.0128], ["N", 0.8386, 0.5, 0.0144], ["N", 0.0033, 0.8336, 0.015], ["N", 0.9998, 0.3317, 0.0131], ["Ga", 0.1674, 0.6674, 0.0552], ["Ga", 0.3343, 0.0007, 0.0549], ["Ga", 0.1661, 0.1657, 0.0549], ["Ga", 0.3343, 0.4994, 0.055], ["Ga", 0.5001, 0.834, 0.0553], ["Ga", 0.5006, 0.3341, 0.0549], ["Ga", 0.6676, 0.6678, 0.0551], ["Ga", 0.8332, 0.0002, 0.0556], ["Ga", 0.6666, 0.1662, 0.0549], ["Ga", 0.8341, 0.5, 0.0558], ["Ga", 0.0007, 0.8337, 0.0558], ["Ga", 0.9997, 0.3326, 0.055], ["N", 0.0, 0.5, 0.069], ["N", 0.1667, 0.8333, 0.069], ["N", 0.0, 0.0, 0.069], ["N", 0.1667, 0.3333, 0.069], ["N", 0.3333, 0.6667, 0.069], ["N", 0.3333, 0.1667, 0.069], ["N", 0.5, 0.5, 0.069], ["N", 0.6667, 0.8333, 0.069], ["N", 0.5, 0.0, 0.069], ["N", 0.6667, 0.3333, 0.069], ["N", 0.8333, 0.6667, 0.069], ["N", 0.8333, 0.1667, 0.069], ["Ga", 0.0, 0.5, 0.1107], ["Ga", 0.1667, 0.8333, 0.1107], ["Ga", 0.0, 0.0, 0.1107], ["Ga", 0.1667, 0.3333, 0.1107], ["Ga", 0.3333, 0.6667, 0.1107], ["Ga", 0.3333, 0.1667, 0.1107], ["Ga", 0.5, 0.5, 0.1107], ["Ga", 0.6667, 0.8333, 0.1107], ["Ga", 0.5, 0.0, 0.1107], ["Ga", 0.6667, 0.3333, 0.1107], ["Ga", 0.8333, 0.6667, 0.1107], ["Ga", 0.8333, 0.1667, 0.1107], ["N", 0.1667, 0.6667, 0.1243], ["N", 0.3333, 1.0, 0.1243], ["N", 0.1667, 0.1667, 0.1243], ["N", 0.3333, 0.5, 0.1243], ["N", 0.5, 0.8333, 0.1243], ["N", 0.5, 0.3333, 0.1243], ["N", 0.6667, 0.6667, 0.1243], ["N", 0.8333, 1.0, 0.1243], ["N", 0.6667, 0.1667, 0.1243], ["N", 0.8333, 0.5, 0.1243], ["N", 0.0, 0.8333, 0.1243], ["N", 1.0, 0.3333, 0.1243], ["Ga", 0.1667, 0.6667, 0.166], ["Ga", 0.3333, 1.0, 0.166], ["Ga", 0.1667, 0.1667, 0.166], ["Ga", 0.3333, 0.5, 0.166], ["Ga", 0.5, 0.8333, 0.166], ["Ga", 0.5, 0.3333, 0.166], ["Ga", 0.6667, 0.6667, 0.166], ["Ga", 0.8333, 1.0, 0.166], ["Ga", 0.6667, 0.1667, 0.166], ["Ga", 0.8333, 0.5, 0.166], ["Ga", 0.0, 0.8333, 0.166], ["Ga", 1.0, 0.3333, 0.166], ["N", 0.0, 0.5, 0.1796], ["N", 0.1667, 0.8333, 0.1796], ["N", 0.0, 0.0, 0.1796], ["N", 0.1667, 0.3333, 0.1796], ["N", 0.3333, 0.6667, 0.1796], ["N", 0.3333, 0.1667, 0.1796], ["N", 0.5, 0.5, 0.1796], ["N", 0.6667, 0.8333, 0.1796], ["N", 0.5, 0.0, 0.1796], ["N", 0.6667, 0.3333, 0.1796], ["N", 0.8333, 0.6667, 0.1796], ["N", 0.8333, 0.1667, 0.1796], ["Ga", 0.0, 0.5, 0.2213], ["Ga", 0.1667, 0.8333, 0.2213], ["Ga", 0.0, 0.0, 0.2213], ["Ga", 0.1667, 0.3333, 0.2213], ["Ga", 0.3333, 0.6667, 0.2213], ["Ga", 0.3333, 0.1667, 0.2213], ["Ga", 0.5, 0.5, 0.2213], ["Ga", 0.6667, 0.8333, 0.2213], ["Ga", 0.5, 0.0, 0.2213], ["Ga", 0.6667, 0.3333, 0.2213], ["Ga", 0.8333, 0.6667, 0.2213], ["Ga", 0.8333, 0.1667, 0.2213], ["N", 0.1667, 0.6667, 0.235], ["N", 0.3333, 1.0, 0.235], ["N", 0.1667, 0.1667, 0.235], ["N", 0.3333, 0.5, 0.235], ["N", 0.5, 0.8333, 0.235], ["N", 0.5, 0.3333, 0.235], ["N", 0.6667, 0.6667, 0.235], ["N", 0.8333, 1.0, 0.235], ["N", 0.6667, 0.1667, 0.235], ["N", 0.8333, 0.5, 0.235], ["N", 0.0, 0.8333, 0.235], ["N", 1.0, 0.3333, 0.235], ["H", 0.3333, 1.0, 0.2567], ["H", 0.1667, 0.1667, 0.2567], ["H", 0.3333, 0.5, 0.2567], ["H", 0.5, 0.8333, 0.2567], ["H", 0.6667, 0.6667, 0.2567], ["H", 0.6667, 0.1667, 0.2567], ["H", 0.8333, 0.5, 0.2567], ["H", 0.0, 0.8333, 0.2567], ["H", 1.0, 0.3333, 0.2567], ["O", 0.9958, 0.4978, 0.6364], ["O", 0.416, 0.6042, 0.7486], ["O", 0.9785, 0.2764, 0.8579], ["La", 0.2858, 0.2083, 0.7975], ["O", 0.6671, 0.3572, 0.6362], ["O", 0.8198, 0.0724, 0.7817], ["La", 0.8636, 0.8755, 0.7966], ["O", 0.3063, 0.006, 0.7229], ["O", 0.2079, 0.5425, 0.91], ["La", 0.2797, 0.7712, 0.9328], ["Ta", 0.1193, 0.6619, 0.7861], ["La", 0.628, 0.628, 0.7243], ["O", 0.2858, 0.6646, 0.6344], ["O", 0.0073, 0.5028, 0.9602], ["La", 0.3738, 0.7987, 0.7308], ["O", 0.6504, 0.4469, 0.7506], ["O", 0.976, 0.6147, 0.6834], ["O", 0.4968, 0.1911, 0.7887], ["O", 0.3676, 0.2034, 0.6392], ["La", 0.9831, 0.2709, 0.8055], ["O", 0.1115, 0.9984, 0.6887], ["O", 0.4056, 0.4043, 0.6894], ["O", 0.9487, 0.9497, 0.9628], ["O", 0.5714, 0.011, 0.7457], ["O", 0.8058, 0.8645, 0.6963], ["Ta", 0.6584, 0.9897, 0.9333], ["La", 0.0407, 0.1774, 0.6663], ["O", 0.5501, 0.5338, 0.9602], ["La", 0.3588, 0.4843, 0.9343], ["O", 0.1329, 0.8052, 0.6393], ["O", 0.1699, 0.5096, 0.6858], ["O", 0.3103, 0.2332, 0.7436], ["O", 0.8391, 0.1717, 0.6384], ["O", 0.6408, 0.791, 0.6364], ["O", 0.1256, 0.5397, 0.8127], ["O", 0.6034, 0.8179, 0.8162], ["La", 0.4953, 0.4333, 0.8628], ["Ta", 0.8595, 0.5007, 0.9395], ["La", 0.7015, 0.4417, 0.7974], ["La", 0.3595, 0.0256, 0.8627], ["O", 0.6885, 0.1526, 0.9122], ["O", 0.3127, 0.992, 0.9087], ["O", 0.0663, 0.9685, 0.7605], ["O", 0.3426, 0.1874, 0.9607], ["O", 0.7348, 0.7952, 0.7569], ["O", 0.501, 0.8602, 0.9096], ["O", 0.8511, 0.8084, 0.8477], ["Ta", 0.1624, 0.0602, 0.7283], ["O", 0.4917, 0.4461, 0.8134], ["O", 0.6857, 0.533, 0.6795], ["La", 0.1371, 0.0231, 0.9355], ["O", 0.5071, 0.4894, 0.6341], ["O", 0.813, 0.141, 0.96], ["O", 0.7555, 0.5172, 0.8529], ["La", 0.1407, 0.5258, 0.8652], ["O", 0.1609, 0.3276, 0.9614], ["La", 0.3218, 0.008, 0.6675], ["La", 0.5943, 0.0313, 0.7984], ["O", 0.5647, 0.03, 0.85], ["O", 0.5195, 0.768, 0.6986], ["O", 0.5429, 0.2314, 0.6857], ["Ta", 0.8996, 0.6967, 0.8712], ["O", 0.2811, 0.7932, 0.6854], ["Ta", 0.1363, 0.64, 0.6641], ["O", 0.1448, 0.214, 0.9053], ["La", 0.5874, 0.8091, 0.8668], ["O", 0.0688, 0.7071, 0.8626], ["O", 0.3462, 0.6536, 0.9622], ["O", 0.0381, 0.0956, 0.8166], ["O", 0.4983, 0.9959, 0.6388], ["O", 0.8201, 0.5968, 0.9081], ["La", 0.0336, 0.081, 0.866], ["O", 0.1863, 0.3469, 0.6378], ["O", 0.7061, 0.3581, 0.9593], ["O", 0.2104, 0.365, 0.7833], ["La", 0.7447, 0.2701, 0.8662], ["O", 0.9526, 0.666, 0.7914], ["La", 0.4081, 0.6026, 0.8005], ["La", 0.818, 0.3554, 0.6703], ["O", 0.9805, 0.8626, 0.8969], ["O", 0.5706, 0.6178, 0.8957], ["La", 0.2223, 0.4075, 0.7335], ["O", 0.1309, 0.5829, 0.7524], ["La", 0.5204, 0.2074, 0.7376], ["Ta", 0.5258, 0.3732, 0.6635], ["O", 0.5279, 0.252, 0.8812], ["O", 0.3018, 0.816, 0.7879], ["La", 0.9033, 0.784, 0.6667], ["O", 0.3728, 0.5912, 0.8509], ["O", 0.6529, 0.8532, 0.9612], ["O", 0.8165, 0.1678, 0.6949], ["O", 0.9047, 0.4219, 0.9069], ["La", 0.4049, 0.5908, 0.6618], ["La", 0.5082, 0.1903, 0.9309], ["La", 0.797, 0.0148, 0.733], ["O", 0.9765, 0.984, 0.637], ["La", 0.993, 0.2812, 0.9281], ["O", 0.7712, 0.2805, 0.814], ["La", 0.7554, 0.7481, 0.9338], ["La", 0.6572, 0.962, 0.6652], ["O", 0.8624, 0.649, 0.9624], ["O", 0.7789, 0.962, 0.9075], ["O", 0.2802, 0.1722, 0.8482], ["O", 0.1708, 0.8512, 0.9617], ["O", 0.0628, 0.1678, 0.7207], ["O", 0.5066, 0.0014, 0.9586]]}, "definitions": "The barrier for holes is the channel's valence edge less the insulator's, and that for electrons is the insulator's conduction edge less the channel's. By our own rule, the glass's valence edge passes over one filled level for every 20 anions, which in oxides usually puts it 0.2 to 0.7 eV under the highest, and with nitrogen can put it further. Its conduction edge passes over up to as many empty levels that are spread over fewer than ten atoms.", "run_times": ["r²SCAN and HSE06 on the channel's crystal (4 atoms): 11 s on 16 vCPUs (Intel Xeon).", "melt, quench and vibrations of the glass with PET-MAD, 6 runs (92 atoms): 777 to 932 s each on 4 vCPUs (Intel Xeon).", "r²SCAN relaxation of the glass in the DFT code, 6 runs (92 atoms): 192 to 1,017 s each on 16 vCPUs (AMD EPYC, Intel Xeon).", "levels of the glass in the DFT code, once with HSE06 and twice with dielectric-dependent PBE0, 6 runs (92 atoms): 218 to 322 s each on 16 vCPUs (AMD EPYC).", "melt and quench of the insulator on the channel with PET-MAD, 10 runs (274 atoms): 788 to 3,879 s each on 16 vCPUs (AMD EPYC, Intel Xeon).", "r²SCAN relaxation of the stack in the DFT code, 10 runs (364 atoms): 490 to 1,588 s each on 16 vCPUs (AMD EPYC, Intel Xeon)."]}